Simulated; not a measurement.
{"formula": "CdZnTe2", "space_group": "I-42d", "property": "point defect", "of": {"defect": "Li on Cd's site"}, "method": {"name": "HSE06 supercell at one k-point, with the atoms held where r²SCAN+rVV10 left them after a search in PBEsol, and corrected for its size", "program": "VASP 6.6.1, with our DFT code for the band gap and the permittivities, and pydefect 0.10.1 for the correction", "known_error": "Only two deep acceptors' levels were checked, which were 0.06 and 0.13 eV deeper than measured."}, "notes": ["Charges from +1 to −1 were calculated, in a supercell of 48 atoms whose images lie 11.8 Å apart. There, at one mean-value k-point, away from Γ, VASP relaxed six defect structures with PBEsol, and then, with r²SCAN+rVV10, the best at each charge that the defect held. A relaxation stops, often at its first step in the second functional, once it is predicted to gain under 4 meV more in the first or 8 meV in the second, and that gain is counted. One that runs out of steps may have up to 50 meV left. The size correction (after Kumagai and Oba) uses a static permittivity of 10.4 to 10.6 by axis.", "Only the nearest neighbours are listed, so longer bonds may be left out.", "A shallow level's depth isn't the hybrid's own, since the model takes its mass and permittivity from the study in r²SCAN.", "The remaining notes are on the crystal's structure and ground state.", "Only estimates put some other structures of this formula higher, so one may still be lower. They rest partly on a stored DFT result in VASP's r²SCAN+rVV10, shifted by a fit to the scale of our DFT code's r²SCAN+rVV10, and partly on a structure that a learned potential relaxed, and DFT didn't.", "The gap in r²SCAN+rVV10 is typically 20 to 30% too narrow, by our tests.", "With spin–orbit coupling a gap in r²SCAN+rVV10 is usually too narrow, so it needn't be nearer the real one than the gap without."], "caution": "Some of these results are doubtful; see the notes after them.", "values": {"host_band_gap_eV": 1.88, "stable_charges": [0, -1], "transition_levels": [{"charges": "0/-1", "above_valence_band_eV": 0.05, "below_conduction_band_eV": 1.83, "kind": "shallow acceptor"}]}, "structure": {"cell": {"a": 6.321, "c": 12.476}, "sites": [["Cd", "4a", 0, 0, 0], ["Zn", "4b", 0, 0, 0.5], ["Te", "8d", 0.2745, 0.25, 0.125]], "relaxed_in": "r²SCAN+rVV10", "starting_structure": "a calculated one from the Materials Project"}, "ground_state": {"method": "r²SCAN+rVV10", "program": "our DFT code", "energy_above_hull_meV_per_atom": 4, "magnetic_order": "none"}, "notes_on_the_results": {"notes": ["VASP then ran HSE06 on two of the defect's structures and on the perfect cell, with the atoms held. Those are the states that were stable in r²SCAN or might become so, and the hybrid hasn't tested any other charge. The valence-band top is the perfect cell's highest level, moved by r²SCAN's step from its k-point to the true top, and the gap of 1.9 eV is HSE06's by our DFT code. These values leave out spin–orbit coupling, which narrows the ground state's gap by 0.26 eV.", "As the Fermi level rises through the gap, the defect's charge goes from 0 to −1. (0/−1) is shallow: no deeper state of its hole was found, and a hydrogen-like model with a calculated band mass of 0.43 free-electron masses binds it by roughly 0.053 eV. No positive state was found to be stable in the gap.", "Counting from the valence-band top, the study from r²SCAN+rVV10's energies, in the same gap, has (0/−1) shallow, about 0.053 eV from the valence-band top by a hydrogen-like model.", "At a charge of −1, it has 4 Te at 2.72 Å, where Cd had 4 Te at 2.82 Å.", "In HSE06 some of the charge is in a band at a charge of 0, so that state is left out.", "These further numbers aren't settled. A state at a charge of 0 isn't counted, since some of the charge is in a band. If it is counted, then by HSE06's own states, at 0 and −1, (0/−1) lies 0.13 eV above the valence-band top. The energy of so spread a hole depends on the cell. At its one k-point, the perfect crystal's highest filled level lies 0.14 eV below the valence-band top, and the hole gains up to 0.09 eV by exchange with itself."]}, "run_times": {"this_property": ["Our DFT code, r²SCAN single point, 2 runs (8 atoms): 7 s (36 k-points) and 10 s (147 k-points) on 4 vCPUs (AMD EPYC).", "Our DFT code, r²SCAN single point with band energies, 3 runs (8 atoms): from 8 s (36 k-points, bands at 3 k-points) to 14 s (36 k-points, bands at 39 k-points) on 4 vCPUs, summing to 34 s.", "Our DFT code, HSE06 single point (8 atoms, 75 k-points): 38 s on 16 vCPUs (AMD EPYC).", "Our DFT code, r²SCAN DFPT Γ-point phonons, permittivity and Born charges with their ground state (8 atoms, 5×5×5 k-mesh, 7×7×7 k-mesh for the density and further k-points of its own for the field's response): 1.8 min on 16 vCPUs (AMD EPYC).", "pydefect, finite-size charge corrections, 6 runs: 2 to 3 s each on 4 vCPUs, summing to 13 s.", "Its runs, timed or not, include those on the perfect crystal, and the semilocal search for the defect's structures."]}}